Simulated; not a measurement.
{"reaction": "SiMe3(NHMe) → SiMe3 + NHMe", "what": "Loss of NHMe from trimethyl(methylamino)silane as a radical, in the gas", "ligands": {"Me": "methyl", "NHMe": "methylamido"}, "about": "Each species is calculated as one uncharged molecule in vacuum, in its lowest form found, whatever its form in a real solid, liquid or vapour. Molecules are chosen to fill series, and some have never been made.", "series": ["Loss of NHMe from MMe3(NHMe) as a radical, in the gas", "Loss of X from SiMe3X as a radical, in the gas", "Loss of NHMe from Si(NHMe)Z3 as a radical, in the gas"], "method": {"program": "The DFT code, in Gaussian basis sets, with all electrons and scalar relativity (X2C).", "structures": "Shapes, conformers and spins were searched with the learned potential OrbMol-v2. The lowest few of each spin were then relaxed in PBE0-D3(BJ), which also gave the harmonic vibrations. That used x2c-TZVPPall on C and H, and the energies' basis on other atoms.", "energies": "Single points on those structures, each with a search for lower electronic states, in x2c-TZVPPall (quadruple zeta from K on) with added diffuse functions, and with no counterpoise correction. Open shells are unrestricted, and so is a singlet where that lowers it. Each species has the spin that is lowest in ωB97M-V, which is the main method. ωB97M(2) is a double hybrid.", "CCSD(T)": "On restricted Hartree–Fock orbitals, in x2c-TZVPPall, plus MP2's change on going to x2c-QZVPPall with added diffuse functions. Hf to Hg instead have cc-pwCVTZ-PP and cc-pwCVQZ-PP, with core potentials. The valence is correlated, with any shells just under it, and the rest is frozen. It isn't extrapolated to a complete basis.", "thermal_terms": "An ideal gas at 1 bar, of rigid rotors with PBE0-D3(BJ)'s unscaled harmonic vibrations. The entropy of modes under about 100 cm⁻¹ is damped by Grimme's formula. Only one conformer counts, so entropies and free energies of floppy molecules are rough. All the methods share these terms, and the spin–orbit shift.", "charges_and_bond_orders": "Intrinsic charges and spin populations come from the DFT code's own form of intrinsic atomic orbitals, and bond orders are Wiberg–Mayer indices in similar orbitals.", "spin_orbit_coupling": "Only degenerate radicals' first-order lowering is counted, from their PBE0 orbitals, or for a free atom from the DFT code's built-in PBE atom."}, "check_against_measurements": "This reaction counts as unchecked, as the check had too few cases like it. On 36 measured main-group bond enthalpies (nearly all to H, halogens or alkyls, and none of them to Ga or In), ωB97M-V is off by a mean of 10 kJ/mol (3.1%), and passes the marks that were set beforehand.", "check_of_the_search": "Of 139 random reactions that were searched again, with 2.5 times the effort and other random starts, 0 of 263 species and 2 of 32 saddles came out over 4 kJ/mol lower. The largest fall in a barrier was 41 kJ/mol (13%). The reaction enthalpies moved by a mean of 0.1 kJ/mol (0.04%). That leaves out 1 whose repeat hadn't ended.", "products_less_reactants": {"enthalpy_at_298_K_kJ_per_mol": {"ωB97M-V": 429.8, "PBE0-D3(BJ)": 401.4, "r²SCAN-D4": 389.5, "ωB97M(2)": 429.7, "CCSD(T)": 424.1}, "agreement": "The 5 values agree on its sign. They span 40 kJ/mol, or 9% of ωB97M-V's.", "its_parts_kJ_per_mol": {"ωB97M-V electronic energy": 444.3, "spin–orbit shift": 0.0, "PBE0-D3(BJ) zero-point energy": -17.0, "heating to 298 K": 2.5}, "PBE0-D3(BJ)_entropy_at_298_K_J_per_mol_K": 168, "ωB97M-V_Gibbs_energy_at_1_bar_kJ_per_mol": {"298 K": 380, "500 K": 345, "700 K": 310}, "D3(BJ)_dispersion's_part_of_PBE0's_value_kJ_per_mol": 10.8}, "the_broken_bond_in_PBE0-D3(BJ)": {"ligand": "NHMe", "distances_Å": {"Si–N": 1.729}, "bond_order": 0.87, "relaxed_force_constant_N_per_m": 378, "ligand's_intrinsic_charge_e": -0.37, "ligand's_Bader_charge_e": -0.79, "electronic_energy_to_part_the_unrelaxed_fragments_kJ_per_mol": 421, "their_relaxation_afterwards_kJ_per_mol": {"the rest": -1, "the ligand": -5}}, "ceilings_on_the_rate": {"method": "A rough ceiling, as no path was searched: the equilibrium constant, times the rate at which the two products would rejoin if every collision of hard spheres 5 Å across did so, and at most kT/h. A barrier to rejoining, a change of spin or the need to line up makes the real rate lower, perhaps by powers of ten. It's the forward rate alone, in the high-pressure limit, so a small molecule at a reactor's pressure can be far slower, and a surface far faster. The rates aren't checked against measurements, and an error of 10 kJ/mol changes one 8-fold at 300 °C. The methods share their entropies, whose error can be tenfold too, and isn't in the spread.", "200 °C": {"log10_of_the_rate_per_s": {"ωB97M-V": -28.7, "PBE0-D3(BJ)": -25.5, "r²SCAN-D4": -24.2, "ωB97M(2)": -28.6, "CCSD(T)": -28.0}, "spread_across_methods_in_powers_of_ten": 4.4, "in_ωB97M-V": {"set_by": "the products' parting", "ΔH_kJ_per_mol": 429, "log10_of_the_prefactor_of_exp(−ΔH/RT)_per_s": 18.7}}, "300 °C": {"log10_of_the_rate_per_s": {"ωB97M-V": -20.4, "PBE0-D3(BJ)": -17.8, "r²SCAN-D4": -16.7, "ωB97M(2)": -20.4, "CCSD(T)": -19.9}, "spread_across_methods_in_powers_of_ten": 3.7, "in_ωB97M-V": {"set_by": "the products' parting", "ΔH_kJ_per_mol": 428, "log10_of_the_prefactor_of_exp(−ΔH/RT)_per_s": 18.6}}, "400 °C": {"log10_of_the_rate_per_s": {"ωB97M-V": -14.6, "PBE0-D3(BJ)": -12.4, "r²SCAN-D4": -11.5, "ωB97M(2)": -14.6, "CCSD(T)": -14.1}, "spread_across_methods_in_powers_of_ten": 3.1, "in_ωB97M-V": {"set_by": "the products' parting", "ΔH_kJ_per_mol": 427, "log10_of_the_prefactor_of_exp(−ΔH/RT)_per_s": 18.5}}}, "species": [{"species": "SiMe3(NHMe)", "name": "trimethyl(methylamino)silane", "formula": "C4H13NSi", "spin": "singlet", "starts_relaxed": {"by the learned potential": 24, "by DFT, until clearly higher": 1}, "in_PBE0-D3(BJ)": {"bonds_to_the_centre": [{"ligand": "Me", "count": 3, "distances_Å": {"Si–C": 1.878}, "bond_order": 0.84, "relaxed_force_constant_N_per_m": 276, "ligand's_intrinsic_charge_e": -0.33}, {"ligand": "NHMe", "count": 1, "distances_Å": {"Si–N": 1.729}, "bond_order": 0.87, "relaxed_force_constant_N_per_m": 378, "ligand's_intrinsic_charge_e": -0.37}], "angles_degrees": {"C–Si–C": [108, 110, 111], "C–Si–N": [106, 109, 113]}, "centre's_charge_e": {"intrinsic": 1.3, "Bader": 2.94}, "dipole_moment_D": 0.54, "highest_filled_level_eV": -6.39, "orbital_gap_eV": 6.13, "zero_point_energy_kJ_per_mol": 433.0, "entropy_at_298_K_J_per_mol_K": 414, "strongest_harmonic_infrared_bands_[cm⁻¹,km/mol]": [[854, 184], [884, 162], [1153, 108], [1271, 99], [2991, 91]], "atoms_Å": "Si 0.000 0.000 0.000; C 1.259 -1.359 -0.306; H 2.250 -0.947 -0.511; H 1.343 -2.021 0.560; H 0.973 -1.971 -1.165; C 0.464 0.956 1.538; H 1.466 1.380 1.441; H 0.465 0.312 2.421; H -0.234 1.776 1.717; C -0.028 1.114 -1.503; H -0.334 0.572 -2.401; H -0.721 1.945 -1.360; H 0.966 1.526 -1.697; C -2.309 -1.430 -0.686; N -1.594 -0.612 0.269; H -3.390 -1.354 -0.540; H -2.040 -2.494 -0.652; H -2.104 -1.077 -1.699; H -1.853 -0.802 1.223"}}, {"species": "SiMe3", "name": "trimethylsilicon", "formula": "C3H9Si", "spin": "doublet", "⟨S²⟩_in_ωB97M-V": 0.751, "starts_relaxed": {"by the learned potential": 16, "by DFT, until clearly higher": 1}, "in_PBE0-D3(BJ)": {"bonds_to_the_centre": [{"ligand": "Me", "count": 3, "distances_Å": {"Si–C": 1.879}, "bond_order": 0.93, "relaxed_force_constant_N_per_m": 273, "ligand's_intrinsic_charge_e": -0.28}], "angles_degrees": {"C–Si–C": [110]}, "centre's_charge_e": {"intrinsic": 0.85, "Bader": 2.1}, "centre's_intrinsic_spin_population": 0.89, "dipole_moment_D": 0.73, "highest_filled_level_eV": -5.2, "orbital_gap_eV": 3.71, "zero_point_energy_kJ_per_mol": 287.4, "entropy_at_298_K_J_per_mol_K": 337, "strongest_harmonic_infrared_bands_[cm⁻¹,km/mol]": [[725, 30], [860, 192], [1261, 46], [3029, 30], [3112, 22]], "atoms_Å": "Si 0.000 0.000 0.000; C 0.054 0.152 1.872; H -0.564 -0.611 2.349; H 1.072 0.048 2.250; H -0.323 1.133 2.182; C 1.090 1.308 -0.794; H 0.731 2.309 -0.529; H 1.080 1.225 -1.882; H 2.124 1.222 -0.457; C -1.767 0.159 -0.618; H -2.412 -0.603 -0.177; H -2.173 1.140 -0.350; H -1.819 0.059 -1.704"}}, {"species": "NHMe", "name": "methylaminyl radical", "formula": "CH4N", "smiles": "C[NH]", "spin": "doublet", "⟨S²⟩_in_ωB97M-V": 0.754}], "run_times": ["search over shapes, conformers and spins, with the learned potential OrbMol-v2, 3 runs (6 to 19 atoms): 15 to 39 s each on 4 vCPUs (AMD EPYC).", "PBE0-D3(BJ) relaxations and vibrations, in the DFT code (19 atoms): 71 s on 8 vCPUs (AMD EPYC).", "single points in four functionals, with PBE0's charges and bond orders, in the DFT code (19 atoms): 75 s on 8 vCPUs (AMD EPYC).", "PBE0-D3(BJ) relaxations and vibrations, in the DFT code, 2 runs (6 to 13 atoms): 23 to 30 s each on 4 vCPUs (AMD EPYC).", "single points in four functionals, with PBE0's charges and bond orders, in the DFT code, 2 runs (6 to 13 atoms): 20 to 47 s each on 4 vCPUs (AMD EPYC).", "CCSD(T) in a triple-zeta basis, and MP2 in a quadruple-zeta one, in the DFT code, 2 runs (13 to 19 atoms): 43 to 145 s each on 16 vCPUs (AMD EPYC).", "CCSD(T) in a triple-zeta basis, and MP2 in a quadruple-zeta one, in the DFT code (6 atoms): 11 s on 4 vCPUs (AMD EPYC).", "PBE0-D3(BJ) single points of the two unrelaxed fragments, in the DFT code (13 atoms): 7 s on 4 vCPUs (AMD EPYC)."]}